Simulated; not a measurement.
{"formula": "Sr2InTaO6", "space_group": "Fm-3m", "property": "infrared spectrum", "method": {"name": "r²SCAN, from the harmonic vibrations at Γ and the Born charges", "program": "dft", "known_error": "In our tests of r²SCAN on 200 measured infrared and Raman lines of 41 crystals, half of the frequencies were within 1.6% and nine in ten within 7%, soft ones worst, but no intensity was compared with a measurement."}, "notes": ["By symmetry, the optical modes are A1g + Eg + 2T2g, seen in Raman spectra alone; 4T1u, seen in infrared spectra alone; and T1g + T2u, seen in neither.", "Only a few kinds of bond are examined in naming a mode's motion, so it may also stretch others.", "The lines are at their harmonic, transverse frequencies, and a negative one is imaginary. Stability away from Γ wasn't calculated. Intensities are areas, averaged over directions and for a mole of the formula as it's written. A relative one has the largest as 100, and is null where symmetry forbids the line. Only the main shares of the kinetic energy are given.", "The values leave out spin–orbit coupling.", "The remaining notes are on the crystal's structure and ground state.", "In a wide-gap oxide of Ti, V, Nb, Ta, Mo or W, the gap in r²SCAN is typically 0 to 15% below the measured edge of absorption, by our tests.", "With spin–orbit coupling a gap in r²SCAN is usually too narrow, so it needn't be nearer the real one than the gap without."], "caution": "Some of these results are doubtful; see the notes after them.", "structure": {"cell": {"a": 8.174}, "sites": [["Sr", "8c", 0.25, 0.25, 0.25], ["In", "4a", 0, 0, 0], ["Ta", "4b", 0.5, 0.5, 0.5], ["O", "24e", 0.2589, 0, 0]], "relaxed_in": "r²SCAN", "starting_structure": "a calculated one from the Materials Project"}, "values": {"infrared_active_lines": 4, "strongest_line_cm-1": null, "as_calculated_for_the_unstable_structure": {"strongest_line_cm-1": 644, "its_intensity_km_per_mol": 4524, "total_intensity_km_per_mol": 10090, "highest_polar_longitudinal_frequency_cm-1": 781, "lines": [{"frequency_cm-1": -168, "symmetry": "T1g", "relative_intensity": null, "raman_active": false, "kinetic_energy": "O 100%"}, {"frequency_cm-1": 55, "symmetry": "T1u", "relative_intensity": 44, "raman_active": false, "kinetic_energy": "Sr 62%, O 28%"}, {"frequency_cm-1": 88, "symmetry": "T2g", "relative_intensity": null, "raman_active": true, "kinetic_energy": "Sr 98%"}, {"frequency_cm-1": 169, "symmetry": "T2u", "relative_intensity": null, "raman_active": false, "kinetic_energy": "O 100%"}, {"frequency_cm-1": 221, "symmetry": "T1u", "relative_intensity": 64, "raman_active": false, "kinetic_energy": "O 48%, In 42%"}, {"frequency_cm-1": 257, "symmetry": "T1u", "relative_intensity": 15, "raman_active": false, "kinetic_energy": "Ta 55%, In 34%"}, {"frequency_cm-1": 388, "symmetry": "T2g", "relative_intensity": null, "raman_active": true, "kinetic_energy": "O 98%"}, {"frequency_cm-1": 624, "symmetry": "Eg", "relative_intensity": null, "raman_active": true, "kinetic_energy": "O 100%", "motion": "stretches Ta–O"}, {"frequency_cm-1": 644, "symmetry": "T1u", "relative_intensity": 100, "raman_active": false, "kinetic_energy": "O 97%", "motion": "stretches Ta–O"}, {"frequency_cm-1": 877, "symmetry": "A1g", "relative_intensity": null, "raman_active": true, "kinetic_energy": "O 100%", "motion": "stretches Ta–O"}]}}, "ground_state": {"method": "r²SCAN", "program": "dft", "energy_above_hull_meV_per_atom": 38, "magnetic_order": "none"}, "notes_on_the_results": {"notes": ["No line or strength counts as a value, since the structure is unstable.", "The Born charges, as means over directions and each element's atoms, are 2.56 for Sr, 3.92 for In, 6.46 for Ta and −2.58 for O. A line's dipole needn't follow from the mean Born charges, since their principal values run from −4.10 to −1.82 for O. A flat surface's strongest phonon polariton, at which the permittivity is −1, lies at 750 cm⁻¹.", "An imaginary frequency means that in r²SCAN the crystal would distort along that vibration. Moving the atoms along the vibration at 168i cm⁻¹ would lower the space group to I4/m, R-3 or C2/m, or further, depending on how its components are combined.", "The remaining notes are on the crystal's structure and ground state.", "The crystal lies 38 meV per atom above another structure of this formula, a measured one (COD 1544359) in space group P2_1/c."]}, "run_times": {"this_property": ["r²SCAN DFPT Γ-point phonons, permittivity and Born charges with their ground state (10 atoms, 4×4×4 k-mesh, further k-points of its own for the field's response): 38 s on 4 vCPUs (AMD EPYC)."]}}